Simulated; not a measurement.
{"formula": "CaYAuTe3", "space_group": "Cmcm", "property": "Bader charges", "method": {"name": "r²SCAN+rVV10, with Bader's analysis of the density", "program": "our DFT code", "known_error": "In our tests on over 100 crystals, our DFT code's and VASP's mean charges of an element differed by 0.01 e in the median, and by about 0.3 e at most, in perchlorates, where our DFT code's match a calculation with all the electrons."}, "notes": ["Sites are numbered by element in the order of the structure's list, and are given only where an element's atoms differ by 0.05 e or more.", "A Bader charge is not an oxidation state: in a salt it's usually smaller, and in an alloy it also counts how the atoms share the space.", "Our own script averages the atoms' charges, and gives any maximum of the density on a bond between two like atoms of a non-metal or metalloid to those atoms.", "The values leave out spin–orbit coupling.", "The remaining notes are on the crystal's structure and ground state.", "Without spin–orbit coupling, a narrow gap in r²SCAN+rVV10 of a compound of Sb, Te, Hg or Tl can be too wide as well as too narrow.", "With spin–orbit coupling a gap in r²SCAN+rVV10 is usually too narrow, so it needn't be nearer the real one than the gap without."], "values": {"mean_charges_e": {"Ca": 1.49, "Y": 1.86, "Au": -0.5, "Te": -0.95}, "charges_of_unlike_sites_e": {"Te1": -0.88, "Te2": -0.98}, "mean_basin_volumes_Å3": {"Ca": 15.3, "Y": 16.1, "Au": 25.7, "Te": 38.6}}, "structure": {"cell": {"a": 4.254, "b": 14.389, "c": 11.301}, "sites": [["Ca", "4c", 0, 0.2287, 0.25], ["Y", "4a", 0, 0, 0], ["Au", "4c", 0, 0.5304, 0.25], ["Te", "4c", 0, 0.9028, 0.25], ["Te", "8f", 0, 0.3523, 0.5593]], "relaxed_in": "r²SCAN+rVV10", "starting_structure": "a calculated one from the Alexandria database"}, "ground_state": {"method": "r²SCAN+rVV10", "program": "our DFT code", "energy_above_hull_meV_per_atom": 51, "magnetic_order": "none"}, "run_times": {"this_property": ["Our DFT code, r²SCAN+rVV10 single point with Bader charges (12 atoms, 108 k-points): 39 s on 4 vCPUs (AMD EPYC)."]}}